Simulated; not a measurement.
{"formula": "In5S7", "space_group": "C2/m", "property": "plasma frequency and Fermi velocity", "method": {"name": "r²SCAN", "program": "The DFT code and BoltzTraP2 26.3.1", "known_error": "In our tests on 28 metals, its plasma frequencies missed the measured ones by 13% in the median and were mostly too high, most of all in the magnets Fe and FeSn, at 1.7 and 2.6 times the measured."}, "notes": ["BoltzTraP2 interpolated the bands from 614 irreducible k-points. The sums over the Fermi surface are at 300 K, without spin–orbit coupling. The plasma frequency is Drude's, unscreened. All electrons are taken to have one mean free path λ, which isn't calculated. Correlations that make electrons heavier are left out."], "structure": {"cell": {"a": 12.729, "b": 3.791, "c": 11.474, "beta": 97.62}, "sites": [["In", "2a", 0, 0, 0], ["In", "4i", 0.3013, 0, 0.1511], ["In", "4i", 0.375, 0, 0.5621], ["S", "2c", 0, 0, 0.5], ["S", "4i", 0.0629, 0, 0.8041], ["S", "4i", 0.2409, 0, 0.3604], ["S", "4i", 0.3467, 0, 0.93]], "relaxed_in": "r²SCAN", "starting_structure": "a calculated one from the Alexandria database"}, "values": {"plasma_frequency_eV": 2.2, "rms_fermi_velocity_1e5_m_per_s": 6.8, "resistivity_times_mean_free_path_1e-16_ohm_m2": 75.0, "lowest_plasma_frequency_eV": 0.46, "highest_plasma_frequency_eV": 3.5, "resistivity_times_mean_free_path_along_best_axis_1e-16_ohm_m2": 31.1, "resistivity_times_mean_free_path_along_worst_axis_1e-16_ohm_m2": null}, "ground_state": {"method": "r²SCAN", "program": "dft", "energy_above_hull_meV_per_atom": 84, "magnetic_order": "none"}, "notes_on_the_results": {"notes": ["The plasma frequency is 3.50 eV along b, 1.43 along a and 0.46 normal to the ab plane, with a root mean square of 2.20. On their own k-mesh, these sums have 0.092 states per eV and atom at the Fermi level.", "The resistivity times λ is 31.1 × 10⁻¹⁶ Ω m² along b, 144 along a and 1100 normal to the ab plane, with a harmonic mean of 75.0. A product of over 999 isn't given as a value, since it is only rough, and the k-mesh's noise can make it far too low."]}, "run_times": {"this_property": ["r²SCAN single point with band energies, 5 runs (12 atoms, 180 k-points): from 10 s (bands at 85 k-points) to 25 s (bands at 239 k-points) on 16 vCPUs, summing to 1.7 min.", "BoltzTraP2, band interpolation and Boltzmann transport, 3 runs (12 atoms, 3 bands): from 3 s (85 irreducible k-points) to 3 s (614 irreducible k-points) on 4 vCPUs (AMD EPYC), summing to 9 s.", "Together these used 27 vCPU-minutes."]}}